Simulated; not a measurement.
{"formula": "Ni5Pt6Ge", "space_group": "Immm", "property": "electric field gradients and quadrupole couplings", "method": {"name": "r²SCAN", "program": "our DFT code", "known_error": "These runs use our DFT code's usual PAW data, as the ground state did."}, "notes": ["The gradients are for atoms at rest. Vzz is the tensor's principal value of largest size. A coupling is the size of eQVzz/h, for the isotope's tabulated quadrupole moment Q (Stone, IAEA, INDC(NDS)-0833, 2021). A site's number counts its element's sites in the structure's order.", "Spin–orbit coupling is left out, which can move the gradients at and beside Pt. In our tests it moved some heavy elements' by next to nothing, and Bi's in Bi₂Se₃ by over half.", "The gradients are those of the magnetic state, whose order, uneven filling of the orbitals or slight distortion can give a site a gradient or an asymmetry that the structure's symmetry forbids. Where it makes a site's atoms differ, the largest is given. An NQR line leaves out the hyperfine field of that order, which would split it.", "The remaining notes are on the crystal's structure and ground state.", "r²SCAN can give a metal moments that are too large, or that the real one lacks, and can choose the wrong order."], "caution": "Some of these results are doubtful; see the notes after them.", "values": {"sites": {"Ni1": {"Vzz_1e21_V_per_m2": -8.15, "asymmetry": 0.42, "isotope": "61Ni", "quadrupole_coupling_size_MHz": 31.9, "highest_NQR_line_MHz": 16.4}, "Ni2": {"Vzz_1e21_V_per_m2": 4.21, "asymmetry": 0.39, "isotope": "61Ni", "quadrupole_coupling_size_MHz": 16.5, "highest_NQR_line_MHz": 8.45}, "Ni3": {"Vzz_1e21_V_per_m2": 3.63, "asymmetry": 0.24, "isotope": "61Ni", "quadrupole_coupling_size_MHz": 14.2, "highest_NQR_line_MHz": 7.17}, "Pt1": {"Vzz_1e21_V_per_m2": -12.0, "asymmetry": 0.88, "Vzz_axis": "along c"}, "Pt2": {"Vzz_1e21_V_per_m2": 9.95, "asymmetry": 0.47, "Vzz_axis": "at 24° to its shortest bond (to Ni)"}, "Ge": {"Vzz_1e21_V_per_m2": -2.6, "asymmetry": 0.39, "isotope": "73Ge", "quadrupole_coupling_size_MHz": 12.3, "highest_NQR_line_MHz": 2.03}}}, "structure": {"cell": {"a": 3.896, "b": 7.084, "c": 11.635}, "sites": [["Ni", "2a", 0, 0, 0], ["Ni", "4i", 0, 0, 0.327], ["Ni", "4j", 0.5, 0, 0.1646], ["Pt", "4h", 0, 0.2497, 0.5], ["Pt", "8l", 0, 0.252, 0.1674], ["Ge", "2d", 0.5, 0, 0.5]], "relaxed_in": "r²SCAN", "starting_structure": "a calculated one from the Alexandria database"}, "ground_state": {"method": "r²SCAN", "program": "our DFT code", "energy_above_hull_meV_per_atom": 24, "magnetic_order": "ferromagnetic"}, "notes_on_the_results": {"notes": ["By Löwdin's projections in our DFT code, Pt1's d orbitals hold 9.03 electrons, and dxy + dx²−y² − (dxz + dyz)/2 − dz² is 0.00, with z along the axis of Vzz; Pt2's d orbitals hold 9.03 electrons, and dxy + dx²−y² − (dxz + dyz)/2 − dz² is −0.04, with z along the axis of Vzz. These counts move charge from anions to cations, so they compare only between sites with like neighbours, and to about 0.03 electron. A positive imbalance makes Vzz more positive, but uneven p orbitals, which aren't counted, often outweigh it.", "The gradient at Pt1 and Pt2 is what is left of large parts that cancel.", "The gradient at Ni1, Ni2 and Ni3 is less sure than the known error says. In our repeats of gradients over 0.3 × 10²¹ V/m² that passed our other checks, our DFT code's and VASP's sizes differed by over a quarter at 17 of 48 sites of Ni, against 4% of the sites of most other elements.", "At Ni1, Ni2, Ni3 and Ge, a coarser mesh of k-points may change the gradient by up to a quarter, or by 0.04 × 10²¹ V/m² where it is small.", "We haven't compared a gradient at Pt1 and Pt2 with measurement, so the known error doesn't cover it.", "Where the asymmetry is near 1, Vzz's sign and axis say little."]}, "run_times": {"this_property": ["Our DFT code, r²SCAN single point with electric field gradients (12 atoms, 1,152 k-points, spin-polarised): 2.7 min on 16 vCPUs (Intel Xeon).", "Our DFT code, r²SCAN single point with electric field gradients on a coarser k-mesh as a check (12 atoms, 540 k-points, spin-polarised): 2.3 min on 4 vCPUs (Intel Xeon).", "Our DFT code, r²SCAN single point (12 atoms, 640 k-points, spin-polarised): 88 s on 16 vCPUs (AMD EPYC).", "Together these used 76 vCPU-minutes."]}}